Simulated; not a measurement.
{"formula": "PuO2", "space_group": "Fm-3m", "property": "magnetic ordering temperature, exchange couplings and magnons", "method": {"name": "r²SCAN+U (U = 1 eV on Pu) fit to collinear orders' energies, with a classical Monte Carlo", "program": "The DFT code and UppASD 6.0.2", "known_error": "Our tests had too few crystals with such spins to give its error."}, "notes": ["The couplings are from the energies of collinear orders, with the relaxed crystal held. 14 runs were made, in cells of up to 12 atoms. The k-meshes have 54 to 108 points. The order's distortion, which is averaged out of the structure, is left out of these runs too. It lowers the calculated order, so the model can understate that order's stability and its ordering temperature.", "The Curie–Weiss temperature is much rougher than an ordering temperature, and can have the wrong sign where couplings compete.", "With the same couplings, quantum spins S would have mean-field and Curie–Weiss temperatures (S + 1)/S times as large as these classical ones.", "With a U the couplings and magnons may still be too strong. Classical spins order too low, which can hide that in the temperature.", "The remaining notes are on the crystal's structure and ground state.", "With spin–orbit coupling a gap in r²SCAN+U is usually too narrow, so it needn't be nearer the real one than the gap without.", "r²SCAN+U can choose the wrong magnetic order, or give one to a crystal that really has none."], "caution": "Some of these results are doubtful; see the notes after them.", "values": {"neel_temperature_K": null}, "structure": {"cell": {"a": 5.411}, "sites": [["Pu", "4a", 0, 0, 0], ["O", "8c", 0.25, 0.25, 0.25]], "relaxed_in": "r²SCAN+U (U = 1 eV on Pu)", "starting_structure": "a measured one from the Crystallography Open Database"}, "measured": ["Measurements find no magnetic order, from 4 to 1,000 K, by neutron scattering and NMR (quoted by Chen and Kaltsoyannis, The Journal of Physical Chemistry C, 2022)."], "ground_state": {"method": "r²SCAN+U", "program": "dft", "energy_above_hull_meV_per_atom": 0, "magnetic_order": "antiferromagnetic"}, "notes_on_the_results": {"notes": ["The fit is too poor for any of the figures below to be given as a value. Such a misfit comes from couplings of more than two spins, from orbitals that are filled differently in different orders, or from longer couplings than could be fitted.", "They are fitted to E = −Σ J e·e over pairs of unit vectors, so a positive J favours parallel spins. There are 4 couplings, out to 7.7 Å, which take in those of longer bonds. Of the couplings, 1 is too small to tell from none, and taken as none. The fit misses the energies by 3.0 meV per spin, where those energies span 20 meV per spin. The spins are Pu 4.0 μB, by the orders' net moments. Spin–orbit coupling is left out, and the functional describes the f moments of Pu badly, so what follows may be far from the truth.", "The chief couplings in meV, each with the first atom's number of such neighbours and how their spins lie: Pu–Pu −1.00 (12 at 3.83 Å, half opposed), −1.77 (6 at 5.41 Å, opposed), +1.13 (12 at 7.65 Å, parallel).", "All of one atom's couplings add up to: Pu +24.2 meV. In such a sum each counts as positive where it favours this order. In the model, parallel spins lie 17 meV per spin above this order, with the structure held.", "In the model this order is stable against every small turn, so no spiral, canting or other order lies lower.", "In a classical Monte Carlo (UppASD) it orders at 79 K, against 94 K in mean field. The Curie–Weiss temperature is −35 K.", "Magnons, by UppASD's linear spin-wave theory without anisotropy: their band is 16 meV wide, and long waves travel at 6.4 km/s.", "The remaining notes are on the crystal's structure and ground state.", "The ground state's moments on plutonium are the spins alone, without the orbital moments that spin–orbit coupling brings. The real moments on plutonium, and their order, may be quite different, or they may vanish.", "An order of the f orbitals strains the crystal by up to 0.8% and shifts atoms by up to 0.03 Å, which is averaged out in the structure that is given."]}, "run_times": {"this_property": ["r²SCAN+U single point, 14 runs (spin-polarised): from 8 s (6 atoms, 108 k-points) to 71 s (12 atoms, 72 k-points) on 4 vCPUs (AMD EPYC), summing to 8.6 min.", "UppASD, classical Heisenberg Monte Carlo temperature scan with the model's ground state and spin waves (2 spins and 30 couplings per cell, supercells of some thousands of spins): 18 s on 16 vCPUs (Intel Xeon).", "Together these used 39 vCPU-minutes."]}}